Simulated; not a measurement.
{"formula": "TaNbZn2", "space_group": "P4/mmm", "property": "electric field gradients and quadrupole couplings", "method": {"name": "r²SCAN", "program": "dft", "known_error": "In our tests on 74 crystals, 83 quadrupole couplings of various elements lay typically 10% from the measured ones, and within 25% four times in five, though small ones can be far off."}, "notes": ["The gradients are for atoms at rest. Vzz is the tensor's principal value of largest size. A coupling is the size of eQVzz/h, for the isotope's tabulated quadrupole moment Q (Stone, IAEA, INDC(NDS)-0833, 2021).", "Spin–orbit coupling is left out, which can move the gradients at and beside Ta. In our tests it moved some heavy elements' by next to nothing, and Bi's in Bi₂Se₃ by over half."], "caution": "Some of these results are doubtful; see the notes after them.", "values": {"sites": {"Ta": {"Vzz_1e21_V_per_m2": 18.5, "asymmetry": 0.0, "isotope": "181Ta", "quadrupole_coupling_size_MHz": 1417, "highest_NQR_line_MHz": 304}, "Nb": {"Vzz_1e21_V_per_m2": 7.1, "asymmetry": 0.0, "Vzz_axis": "along c", "isotope": "93Nb", "quadrupole_coupling_size_MHz": 55.0, "highest_NQR_line_MHz": 9.16}, "Zn": {"Vzz_1e21_V_per_m2": -5.08, "asymmetry": 0.0, "isotope": "67Zn", "quadrupole_coupling_size_MHz": 15.0, "highest_NQR_line_MHz": 4.5}}}, "structure": {"cell": {"a": 3.997, "c": 3.957}, "sites": [["Ta", "1a", 0, 0, 0], ["Nb", "1c", 0.5, 0.5, 0], ["Zn", "2e", 0, 0.5, 0.5]], "relaxed_in": "r²SCAN", "starting_structure": "a calculated one from the Alexandria database"}, "ground_state": {"method": "r²SCAN", "program": "dft", "energy_above_hull_meV_per_atom": 99, "magnetic_order": "none"}, "notes_on_the_results": {"notes": ["By Löwdin's projections, Nb's d orbitals hold 4.84 electrons, and dxy + dx²−y² − (dxz + dyz)/2 − dz² is +0.16, with z along the axis of Vzz. These counts move charge from anions to cations, so they compare only between sites with like neighbours, and to about 0.03 electron. A positive imbalance makes Vzz more positive, but uneven p orbitals, which aren't counted, often outweigh it.", "At Ta and Zn, a coarser mesh of k-points may change the gradient by up to a quarter, or by 0.04 × 10²¹ V/m² where it is small."]}, "run_times": {"this_property": ["r²SCAN single point with electric field gradients (4 atoms, 15,876 k-points): 16 s on 16 vCPUs (AMD EPYC).", "r²SCAN single point with electric field gradients (4 atoms, 6,300 k-points): 13 s on 4 vCPUs (AMD EPYC).", "r²SCAN single point (4 atoms, 3,380 k-points): 15 s on 4 vCPUs (AMD EPYC).", "Together these used 6.1 vCPU-minutes."]}}